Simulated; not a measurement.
{"formula": "Hg(NH2)Cl", "space_group": "Pmma", "property": "large polarons", "method": {"name": "r²SCAN+rVV10, by Fröhlich's model and Feynman's solution of it, from the band masses, the Born charges and the vibrations at Γ, with the response to a field in r²SCAN", "program": "dft", "known_error": "In our tests on six simple semiconductors and halides, the electrons' coupling lay within 20% of the value that follows from measurements in five (listed by Devreese, arXiv:cond-mat/0004497) and was half of it in CuCl (whose measured phonon we took from memory), and holes, edges of d or f bands and compounds of Pb, Bi or Po weren't tested."}, "notes": ["Spin–orbit coupling is left out. Where an edge is made of the levels of Hg, other than s levels, it can change that carrier's mass severalfold, and the other values change with the mass.", "Masses are in electron masses, at the polar phonons' energy from each band edge, and α is the Fröhlich coupling. The model leaves out short-range forces, which can trap a carrier whatever its α.", "Here k is in the reciprocal vectors of the cell that is given.", "The remaining notes are on the crystal's structure and ground state.", "The gap in r²SCAN+rVV10 is typically 20 to 30% too narrow, by our tests."], "values": {"electron_frohlich_coupling": 3.58, "electron_polaron_binding_meV": 79, "electron_polaron_mass_m_e": 1.3, "hole_frohlich_coupling": null, "hole_polaron_binding_meV": null, "hole_polaron_mass_m_e": null, "mean_longitudinal_polar_phonon_meV": 21}, "structure": {"cell": {"a": 6.742, "b": 4.363, "c": 5.079}, "sites": [["Hg", "2a", 0, 0, 0], ["N", "2e", 0.25, 0, 0.2395], ["H", "4k", 0.25, 0.1875, 0.3613], ["Cl", "2f", 0.25, 0.5, 0.7226]], "relaxed_in": "r²SCAN+rVV10", "starting_structure": "a calculated one from the Materials Project"}, "ground_state": {"method": "r²SCAN+rVV10", "program": "dft", "energy_above_hull_meV_per_atom": 124, "magnetic_order": "none"}, "notes_on_the_results": {"notes": ["ε∞ is 3.61 and ε₀ is 10.3, and 1/ε∞ − 1/ε₀, as a mean over directions, is 0.178. The longitudinal polar modes that screen most lie between 13 and 31 meV.", "Electrons, at Γ: the conductivity mass is 0.56, and α uses ⟨√m⟩² = 0.57. Summed over the polar modes, α is 3.58, and with a mean phonon of 21 meV the length √(ħ/2mω) is 17.8 Å. The polaron is bound by 79.0 meV, and its mass is 1.3.", "Holes, at the zone-boundary point k = (0, 0.5, 0.5): the conductivity mass is 1.1, and α uses ⟨√m⟩² = 1.1. Summed over the polar modes, α is 5.02, and with a mean phonon of 20 meV the length √(ħ/2mω) is 13.0 Å. The polaron is bound by 111 meV, and its mass is 4.6. None of these numbers for the holes counts as a value, since in r²SCAN+rVV10 another valley at the zone-boundary point k = (0, 0, 0.5), or a flat stretch of the band, lies within 0.05 eV of their edge, and the model leaves that out."]}, "run_times": {"this_property": ["r²SCAN+rVV10 finite-difference Γ-point phonons with their ground state (10 atoms, 72 k-points): 34 s on 16 vCPUs (Intel Xeon).", "r²SCAN DFPT permittivity and Born charges with their ground state (10 atoms, 72 k-points, further k-points of its own for the field's response): 12 s on 16 vCPUs (AMD EPYC).", "r²SCAN+rVV10 single point with band energies, 5 runs (10 atoms, 72 k-points): from 4 s (bands at 12 k-points) to 7 s (bands at 56 k-points) on 4 vCPUs (AMD EPYC), summing to 28 s.", "Together these used 14 vCPU-minutes."]}}